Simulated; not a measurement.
{"formula": "TiVMoAl", "space_group": "F-43m", "property": "relaxed structure and formation energy", "method": {"name": "r²SCAN", "program": "dft", "known_error": "On magnetic metals in our tests, it missed measured formation enthalpies by 0.08 eV per atom and volumes by 2% on average. Its competing phases and elements may have used any of our builds. Put on one zero, their energies agreed within 0.13 meV per atom in nine of ten, but about one magnetic run in fifty ended in another state."}, "notes": ["A learned potential took the relaxation's first steps, and DFT finished it. No distortion of lower symmetry was looked for, except any that an order of spins or orbitals brings, so the crystal may be unstable against one.", "The hull is built from a list of measured and predicted phases of these elements, in the same method. Most of those were relaxed by a learned potential and then loosely by DFT, which in a few left the potential's cell as it was.", "In our tests the cohesive energies of 22 transition metals missed by 0.4 eV per atom on average, and a compound carries its elements' errors in proportion.", "The states at the Fermi level are averaged over about 0.1 eV.", "The formation energy is relative to ω-Ti (lower in r²SCAN than its usual form), bcc V, bcc Mo and fcc Al.", "Our list of phases has no other structure of this formula, so none was compared.", "r²SCAN can give a metal moments that are too large, or that the real one lacks, and can choose the wrong order."], "structure": {"cell": {"a": 6.231}, "sites": [["Ti", "4a", 0, 0, 0], ["V", "4b", 0.5, 0.5, 0.5], ["Mo", "4c", 0.25, 0.25, 0.25], ["Al", "4d", 0.75, 0.75, 0.75]], "relaxed_in": "r²SCAN", "before_relaxation": {"source": "a calculated one from the Alexandria database", "space_group": "F-43m", "cell": {"a": 6.232}, "sites": [["Ti", "4a", 0, 0, 0], ["V", "4b", 0.5, 0.5, 0.5], ["Mo", "4c", 0.25, 0.25, 0.25], ["Al", "4d", 0.75, 0.75, 0.75]]}}, "values": {"formation_energy_eV_per_atom": -0.294, "energy_above_hull_meV_per_atom": 28, "cohesive_energy_eV_per_atom": 4.94, "band_gap_eV": 0.0, "states_at_fermi_level_per_eV_per_atom": 0.37, "unenhanced_sommerfeld_coefficient_mJ_per_K2_per_mol_of_atoms": 0.88, "density_g_per_cm3": 6.09, "volume_Å3_per_atom": 15.12, "magnetic_order": "ferrimagnetic", "kind_of_order_is_decided_in_this_method": true, "net_moment_μB_per_formula_unit": 0.16, "dimensions_of_bonding": 3, "is_polar": false, "nearest_neighbours_Å": {"Ti–Al": 2.7, "Ti–Mo": 2.7, "V–Mo": 2.7}, "neighbours": {"Ti": "4 Mo at 2.70 Å, 4 Al at 2.70 Å and 6 V at 3.12 Å", "V": "4 Mo at 2.70 Å, 4 Al at 2.70 Å and 6 Ti at 3.12 Å", "Mo": "4 Ti at 2.70 Å, 4 V at 2.70 Å and 6 Al at 3.12 Å", "Al": "4 Ti at 2.70 Å, 4 V at 2.70 Å and 6 Mo at 3.12 Å"}, "lowest_mixture_of_other_formulas": [{"formula": "Ti3MoAl2", "space_group": "P-3m1", "share_of_atoms": 0.5, "formation_energy_eV_per_atom": -0.417, "structure_is_from": "our own calculations"}, {"formula": "V3Al", "space_group": "Fm-3m", "share_of_atoms": 0.244, "formation_energy_eV_per_atom": -0.278, "structure_is_from": "our own calculations"}, {"formula": "V2Mo3", "space_group": "R-3m", "share_of_atoms": 0.167, "formation_energy_eV_per_atom": -0.137, "structure_is_from": "Alexandria"}, {"formula": "Mo3Al", "space_group": "Pm-3n", "share_of_atoms": 0.089, "formation_energy_eV_per_atom": -0.257, "structure_is_from": "the Materials Project"}], "energy_above_that_mixture_meV_per_atom": 28}, "run_times": {"relaxation_and_ground_state": ["The learned potential PET-OMat, first guess at the structure, which DFT may not use (4 atoms): 10 s on 4 vCPUs (AMD EPYC).", "r²SCAN single point, 4 runs (spin-polarised): from 10 s (4 atoms, 6×6×6 k-mesh) to 63 s (8 atoms, 256 k-points, light settings) on 4 vCPUs (AMD EPYC), summing to 2.4 min.", "r²SCAN relaxation (4 atoms, 9×9×9 k-mesh, spin-polarised, 5 steps): 11 s on 4 vCPUs (AMD EPYC).", "r²SCAN relaxation (4 atoms, 15×15×15 k-mesh, spin-polarised, 3 steps): 10 s on 16 vCPUs (AMD EPYC).", "r²SCAN single point, 6 runs (light settings): from 4 s (4 atoms, 8×8×8 k-mesh) to 17 s (16 atoms, 128 k-points, spin-polarised) on 4 vCPUs (AMD EPYC), summing to 45 s.", "r²SCAN single point with band energies, 2 runs (4 atoms, 15×15×15 k-mesh, spin-polarised): 20 s (bands at 22 k-points) and 23 s (bands at 132 k-points) on 4 vCPUs (AMD EPYC).", "Together these used 20 vCPU-minutes."]}}